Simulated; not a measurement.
{"formula": "ZrAl2B6", "space_group": "P6/mmm", "property": "plasma frequency and Fermi velocity", "method": {"name": "r²SCAN", "program": "The DFT code and BoltzTraP2 26.3.1", "known_error": "In our tests on 28 metals, its plasma frequencies missed the measured ones by 13% in the median and were mostly too high, most of all in the magnets Fe and FeSn, at 1.7 and 2.6 times the measured."}, "notes": ["BoltzTraP2 interpolated the bands from 504 irreducible k-points. The sums over the Fermi surface are at 300 K, without spin–orbit coupling. The plasma frequency is Drude's, unscreened. All electrons are taken to have one mean free path λ, which isn't calculated. Correlations that make electrons heavier are left out."], "structure": {"cell": {"a": 5.283, "c": 3.412}, "sites": [["Zr", "1a", 0, 0, 0], ["Al", "2c", "1/3", "2/3", 0], ["B", "6k", 0.3377, 0, 0.5]], "relaxed_in": "r²SCAN", "starting_structure": "a calculated one from the Alexandria database"}, "values": {"plasma_frequency_eV": 5.49, "rms_fermi_velocity_1e5_m_per_s": 8.3, "resistivity_times_mean_free_path_1e-16_ohm_m2": 14.3, "lowest_plasma_frequency_eV": 4.59, "highest_plasma_frequency_eV": 6.95, "resistivity_times_mean_free_path_along_best_axis_1e-16_ohm_m2": 9.12, "resistivity_times_mean_free_path_along_worst_axis_1e-16_ohm_m2": 20.1}, "ground_state": {"method": "r²SCAN", "program": "dft", "energy_above_hull_meV_per_atom": 95, "magnetic_order": "none"}, "notes_on_the_results": {"notes": ["The plasma frequency is 4.59 eV in the ab plane and 6.95 along c, with a root mean square of 5.49. On their own k-mesh, these sums have 0.15 states per eV and atom at the Fermi level.", "The resistivity times λ is 20.1 × 10⁻¹⁶ Ω m² in the ab plane and 9.12 along c, with a harmonic mean of 14.3."]}, "run_times": {"this_property": ["r²SCAN single point with band energies, 2 runs (9 atoms, 768 k-points): 9 s (bands at 96 k-points) and 12 s (bands at 200 k-points) on 4 vCPUs (Intel Xeon).", "r²SCAN single point with band energies, 3 runs (9 atoms, 768 k-points): from 4 s (bands at 320 k-points) to 7 s (bands at 504 k-points) on 16 vCPUs, summing to 17 s.", "BoltzTraP2, band interpolation and Boltzmann transport, 3 runs (9 atoms): from 6 s (2 bands, 96 irreducible k-points) to 8 s (3 bands, 504 irreducible k-points) on 4 vCPUs (AMD EPYC), summing to 22 s.", "Together these used 7.4 vCPU-minutes."]}}